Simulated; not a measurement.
{"formula": "TlSr2YCu2O7", "space_group": "Pmm2", "property": "relaxed structure and formation energy", "method": {"name": "r²SCAN", "program": "dft", "known_error": "On oxides and halides in our tests, it missed measured formation enthalpies by 0.07 eV per atom and volumes by 1% on average. Its competing phases and elements may have used any of our builds. Put on one zero, their energies agreed within 0.13 meV per atom in nine of ten, but about one magnetic run in fifty ended in another state."}, "notes": ["A learned potential took the relaxation's first steps, and DFT finished it. No distortion of lower symmetry was looked for, except any that an order of spins or orbitals brings, so the crystal may be unstable against one.", "The values with spin–orbit coupling rest on a further run, with no atom moved and the spins started along c. All the others leave it out.", "The hull is built from a list of measured and predicted phases of these elements, in the same method. Most of those were relaxed by a learned potential and then loosely by DFT, which in a few left the potential's cell as it was.", "In our tests the cohesive energies of 22 transition metals missed by 0.4 eV per atom on average, and a compound carries its elements' errors in proportion.", "Without spin–orbit coupling, which lowers free atoms of Tl, Pb, Bi and Po, the cohesive energy is too high.", "A label such as O1 counts that element's sites, in the structure's order.", "The relaxed crystal is itself among the listed phases, one from the Materials Project.", "r²SCAN binds monovalent Cu in oxides too weakly against divalent Cu and the metal, by about 0.1 eV for each Cu atom in our test against measurement. So it makes Cu₂O unstable against CuO and Cu, though the real one is stable.", "Its gap is called direct or indirect in the zone of the magnetic cell, which is twice as large as the crystal's primitive cell and folds its bands.", "r²SCAN can choose the wrong magnetic order, or give one to a crystal that really has none."], "caution": "Some of these results are doubtful; see the notes after them.", "structure": {"cell": {"a": 3.795, "b": 11.989, "c": 3.806}, "sites": [["Tl", "1a", 0, 0, 0], ["Sr", "2h", 0.5, 0.2083, 0.4472], ["Y", "1d", 0.5, 0.5, 0.4455], ["Cu", "2g", 0, 0.3636, 0.9454], ["O", "1c", 0.5, 0, 0.3758], ["O", "2g", 0, 0.1737, 0.9314], ["O", "2g", 0, 0.379, 0.4454], ["O", "2h", 0.5, 0.3794, 0.9461]], "relaxed_in": "r²SCAN", "before_relaxation": {"source": "a calculated one from the Alexandria database", "space_group": "Pmm2", "cell": {"a": 3.827, "b": 12.177, "c": 3.847}, "sites": [["Tl", "1a", 0, 0, 0], ["Sr", "2h", 0.5, 0.2072, 0.4454], ["Y", "1d", 0.5, 0.5, 0.4425], ["Cu", "2g", 0, 0.3616, 0.9423], ["O", "1c", 0.5, 0, 0.3728], ["O", "2g", 0, 0.174, 0.9255], ["O", "2g", 0, 0.3796, 0.4423], ["O", "2h", 0.5, 0.3807, 0.9431]]}}, "values": {"formation_energy_eV_per_atom": -2.108, "energy_above_hull_meV_per_atom": 0, "cohesive_energy_eV_per_atom": 4.99, "band_gap_eV": 0.47, "gap_is_direct": false, "least_direct_gap_eV": 1.09, "density_g_per_cm3": 6.79, "volume_Å3_per_atom": 13.32, "magnetic_order": "antiferromagnetic", "kind_of_order_is_decided_in_this_method": true, "net_moment_μB_per_formula_unit": 0.0, "formation_energy_with_spin_orbit_eV_per_atom": -2.103, "band_gap_with_spin_orbit_eV": 0.45, "dimensions_of_bonding": 3, "is_polar": true, "nearest_neighbours_Å": {"Cu–O": 1.91, "Tl–O": 2.1, "Y–O": 2.39, "Sr–O": 2.51}, "neighbours": {"Tl": "4 O (2 at 2.10 and 2 at 2.38 Å, the nearest two 166° apart) [TlO₄, with angles of 94, 106 and 166°]", "Sr": "9 O at 2.51 to 2.80 Å", "Y": "8 O at 2.39 Å [YO₈ cube]", "Cu": "5 O (4 at 1.91 and 1 at 2.28 Å) [CuO₅ square pyramid]", "O1": "2 Tl at 2.38 Å and 2 Sr at 2.51 Å", "O2": "1 Tl at 2.10 Å, 1 Cu at 2.28 Å (Tl–O–Cu 172°) and 4 Sr (2 at 2.68 and 2 at 2.76 Å)", "O3 and O4": "2 Cu at 1.91 Å (169° apart), 2 Y at 2.39 Å and 2 Sr at 2.79 to 2.80 Å"}, "shortest_distances_of_other_pairs_Å": {"Y–Cu": 3.15, "Sr–Cu": 3.27, "Cu–Cu": 3.27, "Sr–Y": 3.5, "Tl–Sr": 3.57, "Tl–Tl": 3.79, "Sr–Sr": 3.79, "Y–Y": 3.79}, "lowest_mixture_of_other_formulas": [{"formula": "SrCuO2", "space_group": "Cmcm", "share_of_atoms": 0.479, "formation_energy_eV_per_atom": -1.941, "structure_is_from": "the Materials Project"}, {"formula": "Tl2SrO4", "space_group": "Pnma", "share_of_atoms": 0.239, "formation_energy_eV_per_atom": -1.486, "structure_is_from": "the Materials Project"}, {"formula": "Y2O3", "space_group": "Ia-3", "share_of_atoms": 0.15, "formation_energy_eV_per_atom": -3.871, "structure_is_from": "the Materials Project"}, {"formula": "YCu2O4", "space_group": "C2/c", "share_of_atoms": 0.12, "formation_energy_eV_per_atom": -1.91, "structure_is_from": "the Materials Project"}, {"formula": "Tl2O", "space_group": "R-3m", "share_of_atoms": 0.013, "formation_energy_eV_per_atom": -0.664, "structure_is_from": "the Materials Project"}], "energy_above_that_mixture_meV_per_atom": -8}, "notes_on_the_results": {"notes": ["Through its 4 O, Tl shares edges with 4 Sr, and corners with 2 Tl (Tl–O–Tl 106°), 4 Sr and 2 Cu. Through its 9 O, Sr shares faces with 4 Sr, 1 Y and 4 Cu, edges with 2 Tl, and corners with 2 Tl, 5 Sr and 4 Y. Through its 8 O, Y shares faces with 2 Sr, edges with 4 Y and 8 Cu, and corners with 8 Sr. Through its 5 O, Cu shares faces with 4 Sr, edges with 4 Y, and corners with 1 Tl and 4 Cu (Cu–O–Cu 169°).", "The formation energy is relative to hcp Tl, fcc Sr (ferromagnetic in r²SCAN, unlike the real metal; the moments lower that metal by about 8 meV per Sr atom), hcp Y (ferromagnetic in r²SCAN, unlike the real metal; the moments lower that metal by about 40 meV per Y atom), fcc Cu and O₂ molecules.", "Another structure of this formula, one from the Materials Project in space group P4/mmm, lies 4 meV per atom above the crystal, which counts as a tie, and has nearly the same volume.", "Without a U, the gap in r²SCAN of a compound with moments on an open d shell can be several times too narrow."]}, "run_times": {"relaxation_and_ground_state": ["The learned potential PET-MAD, first guess at the structure, which DFT may not use (13 atoms): 11 s on 4 vCPUs (AMD EPYC).", "r²SCAN single point, 8 runs (13 atoms): from 16 s (50 k-points, spin-polarised) to 56 s (112 k-points, spin-polarised, light settings) on 4 vCPUs (Intel Xeon), summing to 3.4 min.", "r²SCAN single point, 17 runs: from 11 s (26 atoms, 64 k-points, spin-polarised, light settings) to 61 s (26 atoms, 100 k-points, spin-polarised) on 16 vCPUs, summing to 9.0 min.", "r²SCAN relaxation, 5 runs: from 16 s (13 atoms, 200 k-points, spin-polarised, 6 steps) to 77 s (26 atoms, 100 k-points, spin-polarised, 5 steps) on 16 vCPUs, summing to 3.4 min.", "r²SCAN single point with band energies, 4 runs (26 atoms, spin-polarised): from 27 s (48 k-points, bands at 9 k-points) to 68 s (100 k-points, bands at 80 k-points) on 16 vCPUs (Intel Xeon), summing to 3.6 min.", "r²SCAN+SOC single point with band energies (26 atoms, 48 k-points, bands at 9 k-points): 54 s on 16 vCPUs (Intel Xeon).", "Together these used 4.7 vCPU-hours."]}}